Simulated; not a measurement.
{"formula": "Zr2TiCo3", "space_group": "Imma", "property": "orbital make-up of the electronic states", "method": {"name": "r²SCAN, with Löwdin's projections of the states", "program": "our DFT code", "known_error": "In our tests on 61 crystals, our DFT code and VASP agreed within 0.05 eV on a centre and 1 point on a share nine times in ten, but another choice of orbitals often changes a share by 10 to 60% of itself, and typically moves a centre by 0.1 eV, or by 0.3 for an early metal's d and 0.7 for a metal's p."}, "notes": ["Our DFT code projects the states on free atoms' orbitals, made orthogonal by Löwdin's method, and our own script averages over energy, so counts and shares are approximate.", "A shell's centre is the mean energy of the middle 80% of its filled states, over all its element's atoms, and its marks are the means around their 10% and 90% points. Its count includes its share of the bonds, so a formally empty shell has one too.", "Energies are from the Fermi level, and states are counted down to −12 eV, or −17 for Zr 4d and Ti 3d. A shell may have gaps between its marks, so its centre is a mean and needn't be a level. Weight in a distant band can pull a mark far out, and the centre too.", "Densities of states are of both spins, and are converged to about 5%, except beside narrow peaks and in dips. Those at the Fermi level are averaged over about 0.1 eV, so beside a steep edge they take in its tail.", "The rest of the states lies in shells that aren't named, such as most elements' outer s, or in no orbital, as between the atoms. Most metals' empty p shells aren't projected on, so their neighbours' counts and shares take in part of that weight.", "The remaining notes are on the crystal's structure and ground state.", "r²SCAN puts the magnetic metals Cr, Fe and Co too low in energy beside many of their compounds, so one that has been made can seem unstable, most of all where that element is among its competing phases.", "r²SCAN can give a metal moments that are too large, or that the real one lacks, and can choose the wrong order."], "values": {"filled_shells": {"Zr 4d": {"electrons_per_atom": 3.2, "centre_eV": -2.49, "lower_mark_eV": -4.3, "upper_mark_eV": -0.6}, "Ti 3d": {"electrons_per_atom": 2.9, "centre_eV": -2.15, "lower_mark_eV": -4.0, "upper_mark_eV": -0.5}, "Co 3d": {"electrons_per_atom": 7.8, "centre_eV": -2.51, "lower_mark_eV": -3.8, "upper_mark_eV": -1.3}}, "states_at_the_fermi_level_per_eV_per_atom": 0.55, "mean_states_per_eV_per_atom_in_ranges_from_the_fermi_level": {"−1.5 to 0 eV": 0.8, "−0.3 to 0 eV": 0.52, "0 to 0.3 eV": 0.6, "0 to 1.5 eV": 1.19}, "shares_at_the_fermi_level_percent": {"Zr 4d": 42, "Ti 3d": 21, "Co 3d": 18, "the rest": 18}, "states_at_the_fermi_level_per_eV_per_atom_of_its_element": {"Zr 4d": 0.69, "Ti 3d": 0.7, "Co 3d": 0.2}}, "structure": {"cell": {"a": 4.421, "b": 6.302, "c": 13.342}, "sites": [["Zr", "4e", 0, 0.25, 0.1661], ["Zr", "4e", 0, 0.25, 0.5038], ["Ti", "4e", 0, 0.25, 0.8299], ["Co", "4a", 0, 0, 0], ["Co", "8h", 0, 0.016, 0.6716]], "relaxed_in": "r²SCAN", "starting_structure": "a calculated one from the Alexandria database"}, "ground_state": {"method": "r²SCAN", "program": "our DFT code", "energy_above_hull_meV_per_atom": 32, "magnetic_order": "ferromagnetic"}, "notes_on_the_results": {"notes": ["Within 1.5 eV of the Fermi level the density of states, per eV and atom and averaged over about 0.1 eV, is highest (2.31) at +1.20 eV. Within 1.5 eV of the Fermi level it is lowest (0.47) at −0.75 eV."]}, "run_times": {"this_property": ["Our DFT code, r²SCAN single point with density of states (12 atoms, 9×9×9 k-mesh, 16×16×16 k-mesh for the density of states, spin-polarised): 4.9 min on 16 vCPUs (Intel Xeon)."]}}